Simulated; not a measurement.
{"formula": "ZnGeP2", "space_group": "I-42d", "property": "the elastic constants, and the bulk, shear and Young's moduli", "method": {"name": "small strains, starting from the crystal as relaxed in r²SCAN", "program": "our DFT code", "run_in": "r²SCAN", "as_run": ["Our DFT code strained the relaxed crystal, in r²SCAN."], "in_general": "The cell is strained slightly along each independent direction, its atoms are relaxed, and the elastic constants are read from the stresses, in the ground state's own method and magnetic order. The moduli are Hill's means for a dense polycrystal at 0 K. They say how a perfect crystal gives at first, and nothing of when it yields or breaks. Our DFT code, VASP or ABINIT gives the forces and stresses, and our own scripts fit the constants to them. Outside our DFT code they also relax the atoms, and they correct VASP's stress for its cutoff."}, "notes": ["Our DFT code strained the relaxed crystal, in r²SCAN."], "values": {"bulk_modulus_in_GPa": 84, "shear_modulus_in_GPa": 55, "Young's_modulus_in_GPa": 136}, "structure": {"cell": {"a": 5.447, "c": 10.73}, "sites": [["Zn", "4a", 0, 0, 0], ["Ge", "4b", 0, 0, 0.5], ["P", "8d", 0.2542, 0.25, 0.125]], "relaxed_in": "r²SCAN", "starting_structure": "a measured one from the Crystallography Open Database"}, "notes_on_the_results": {"notes": ["Elastic constants in GPa (atoms relaxed under strains of about 1%, x along a and y in the plane of a and b): C₁₁ = 136, C₁₂ = 57.5, C₁₃ = 59.6, C₃₃ = 135, C₄₄ = 71.3, C₆₆ = 70.1.", "A polycrystal, by Hill's mean: bulk modulus 84.4 GPa, shear modulus 55.4 GPa, Young's modulus 136 GPa, Poisson's ratio 0.23."]}, "run_times": {"this_calculation": ["Our DFT code, r²SCAN relaxation in a fixed cell for the elastic constants, 2 runs (8 atoms, 147 k-points, 5 steps): 15 to 20 s each on 16 vCPUs (AMD EPYC).", "Our DFT code, r²SCAN relaxation in a fixed cell for the elastic constants, 2 runs (8 atoms, 147 k-points, 5 steps): 29 to 31 s each on 4 vCPUs (AMD EPYC).", "Together these used 13 vCPU-minutes."]}}